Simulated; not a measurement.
{"formula": "LaNiSi", "space_group": "P2_1/c", "property": "electric field gradients and quadrupole couplings", "method": {"name": "r²SCAN", "program": "our DFT code", "known_error": "In our tests on 74 crystals, 83 quadrupole couplings of various elements lay typically 10% from the measured ones, and within 25% four times in five, though small ones can be far off."}, "notes": ["The gradients are for atoms at rest. Vzz is the tensor's principal value of largest size. A coupling is the size of eQVzz/h, for the isotope's tabulated quadrupole moment Q (Stone, IAEA, INDC(NDS)-0833, 2021).", "The gradient at Ni is less sure than the known error says. In our repeats of gradients over 0.3 × 10²¹ V/m² that passed our other checks, our DFT code's and VASP's sizes differed by over a quarter at 17 of 48 sites of Ni and 12 of 44 of Ir, against 4% of all others."], "caution": "Some of these results are doubtful; see the notes after them.", "values": {"sites": {"La": {"Vzz_1e21_V_per_m2": -1.58, "asymmetry": 0.89, "Vzz_axis": "at 15° to its shortest bond (to Ni)", "isotope": "139La", "quadrupole_coupling_size_MHz": 7.88, "highest_NQR_line_MHz": 1.55}, "Ni": {"Vzz_1e21_V_per_m2": 3.89, "asymmetry": 0.61, "isotope": "61Ni", "quadrupole_coupling_size_MHz": 15.2, "highest_NQR_line_MHz": 8.07}, "Si": {"Vzz_1e21_V_per_m2": -3.36, "asymmetry": 0.81}}}, "structure": {"cell": {"a": 6.088, "b": 6.27, "c": 7.436, "beta": 121.65}, "sites": [["La", "4e", 0.1951, 0.1357, 0.3968], ["Ni", "4e", 0.3874, 0.6027, 0.3282], ["Si", "4e", 0.3001, 0.6473, 0.5872]], "relaxed_in": "r²SCAN", "starting_structure": "a calculated one from the Alexandria database"}, "ground_state": {"method": "r²SCAN", "program": "our DFT code", "energy_above_hull_meV_per_atom": 0, "magnetic_order": "none"}, "notes_on_the_results": {"notes": ["At Ni and Si, a coarser mesh of k-points may change the gradient by up to a quarter, or by 0.04 × 10²¹ V/m² where it is small.", "Where the asymmetry is near 1, Vzz's sign and axis say little."]}, "run_times": {"this_property": ["Our DFT code, r²SCAN single point with electric field gradients, 2 runs (12 atoms): 27 s (352 k-points) and 58 s (720 k-points) on 16 vCPUs (Intel Xeon)."]}}